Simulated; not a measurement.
{"material": "amorphous SiO₂/largely crystalline HfO₂ with an oxide layer of Po, at 10.9×10¹⁴ cations/cm²", "family": "thinner and thicker dipole layers between amorphous silica and largely crystalline hafnia", "design": {"dopant": "Po", "codopant": null, "share": 50, "cations": 12}, "added_cations_1e14_per_cm2": {"Po": 10.88}, "method": "Learned potentials made this structure. NEP89 quenched the two films, and PET-MAD relaxed them, and then, with every mass set to 25 u, melted the middle of the stack at 5000 K, held it at 3200 K for 4.5 ps, cooled it to 1400 K in 9 ps and then to 100 K, and relaxed it. r²SCAN at 500 eV (PAW, Γ point, dipole correction) then relaxed it for up to 12 steps, towards 0.12 eV/Å. Atoms tagged 0 stayed where the potentials put them, and those tagged 2 moved as one body. The undoped stacks' and crystalline oxides' values were calculated beforehand in the DFT code, with the same PAW files. A threshold shift is the vacuum step of a blank, which is the same stack with a layer of HfO₂, less this stack's. The blank's layer has as many cations as this one. What HSE06 adds to the blank is taken from a blank with eight. No cell was tested for whether bonds still join the silica to the hafnia.", "check_against_measurements": "At this dose the method failed its check. With La, Al and Y, mean shifts from the blank were 0.37 V off, where predicting no shift gives 0.29, though the three came out in the measured order. From the stack with no layer, which wasn't the check's zero, they were 0.20 V off. The measured values were interpolated or scaled from other doses, and the other elements and quantities are unchecked at this one. No measured shift was compared for Po.", "limits": "There is no silicon channel, gate metal or fixed charge, and the layer was put at the interface by hand. The potentials have no explicit long-range electrostatics. PET-MAD's energies favour large dipoles more than r²SCAN's do, so it probably exaggerates differences between layers. The slab's free faces can set its gap. The melt's height is fixed by an assumed volume for each oxide, which the added thickness mostly repeats.", "note": "This is one small glass. Its step scatters from glass to glass by 0.6 to 1.2 V, depending on the layer, so only the mean of many is a prediction. A state's shares are as the DFT code divides it among the atoms, and another division would give other shares.", "zero_of_the_shifts": "The blank only adds HfO₂ to HfO₂, which should shift nothing, yet its vacuum step lies 0.41 ± 0.05 V from that of the stack with no layer, for an unknown cause. So the zero of these shifts is unsure by about that much, and those from the blank were mostly more negative than the measured ones.", "threshold_shift_of_all_cells_V": {"mean": -0.994, "standard_error": 0.062, "cells": 125, "mean_from_the_stack_with_no_layer": -0.578}, "r2SCAN": {"vacuum_step_hafnia_less_silica_eV": 0.045, "slab_gap_eV": 2.385, "highest_filled_state_shares": {"Si": 0.0, "O": 0.95, "Hf": 0.04, "Po": 0.0}, "lowest_empty_state_shares": {"Si": 0.02, "O": 0.49, "Hf": 0.0, "Po": 0.49}, "threshold_shift_V": -1.569, "largest_force_left_eV_per_angstrom": 0.19, "dopants": {"Po": {"effective_coordination_number": 3.9, "oxygen_bond_angstrom": 2.112, "share_of_its_oxygens_on_Si": 0.29, "share_of_its_oxygens_on_Hf": 0.53}}, "Si_O_Si_bridges": 41, "oxygens_on_one_Si": 15, "O_O_bonds": 0}, "structure_from_the_learned_potentials": {"cell_angstrom": [10.5, 10.5, 31.0], "elements": "Si O O O O O O O O O Si Si O Si O O O O O Si O O Si Si Si O O Si O O O O O Si Si Si Si O O O Si O Si O O Si O Si O O O O O O O Si Si O O Si O Si Si O O Si O O O O O Si Hf Hf O Hf Hf O O O Hf O Hf O O O O O O O O O O O Hf Hf O O O O O O O O O O O Hf O O O Hf O Hf Hf O Hf O O Hf O Hf Hf O O Hf O O Hf O O Hf Hf O Hf O O O Hf O Hf O O Hf O Po O O Po Po O O O O O Po O O O O O Po O O Po O O Po O Po O O Po O Po O O Po O Po", "tags": "010010000000111110100001100110100011110101010110101010110010011000011110111212122212222222211122112221121221121212111212122211122111212111121221111111111111111111111111111111111111", "positions_angstrom": [[1.001, 0.464, 6.155], [3.581, 6.426, 15.019], [0.733, 9.462, 5.528], [10.414, 1.648, 5.814], [0.553, 8.993, 9.713], [9.079, 9.995, 8.492], [3.467, 5.588, 7.367], [7.79, 6.24, 5.167], [2.524, 7.428, 5.542], [0.857, 7.606, 7.48], [3.625, 1.691, 6.619], [9.263, 5.832, 5.75], [9.126, 7.762, 16.953], [3.489, 9.0, 10.803], [1.813, 4.754, 11.825], [4.763, 9.384, 14.772], [4.295, 8.695, 12.216], [1.061, 4.887, 7.717], [6.72, 5.836, 11.875], [0.24, 6.236, 8.11], [2.949, 3.075, 7.105], [9.174, 3.035, 7.847], [0.988, 7.881, 5.878], [6.313, 5.494, 10.328], [3.51, 4.47, 11.087], [4.939, 6.402, 5.219], [7.831, 2.153, 5.789], [8.534, 0.846, 10.697], [0.278, 6.417, 9.713], [4.55, 7.909, 7.299], [4.99, 1.383, 10.366], [6.599, 3.22, 7.847], [0.977, 0.293, 7.761], [2.572, 4.368, 7.98], [8.552, 10.417, 13.642], [0.058, 10.305, 8.995], [8.275, 3.08, 18.382], [7.774, 9.883, 10.463], [10.41, 6.859, 5.157], [2.628, 7.652, 10.408], [3.802, 6.824, 6.334], [7.984, 2.215, 10.006], [9.294, 2.764, 6.223], [7.646, 4.772, 9.625], [5.089, 1.95, 5.951], [3.956, 9.748, 13.438], [2.717, 4.198, 9.585], [7.906, 3.385, 8.824], [9.869, 3.089, 17.959], [3.947, 0.714, 7.852], [2.533, 10.276, 11.018], [9.305, 6.053, 7.374], [10.16, 0.87, 10.198], [6.349, 5.993, 7.329], [5.023, 4.553, 10.3], [4.799, 1.878, 11.898], [7.565, 9.588, 8.823], [6.233, 4.165, 5.392], [0.45, 7.752, 12.006], [6.339, 5.727, 5.722], [6.504, 0.295, 8.597], [4.954, 0.376, 9.099], [0.998, 7.672, 10.502], [2.498, 0.951, 5.707], [7.126, 8.416, 7.804], [6.422, 2.822, 6.26], [9.533, 4.225, 5.497], [3.853, 5.701, 12.21], [5.948, 6.93, 9.6], [3.682, 3.038, 11.88], [4.564, 9.384, 9.639], [5.906, 7.376, 8.034], [1.55, 2.624, 21.714], [6.086, 5.751, 18.71], [1.329, 4.741, 15.033], [8.892, 7.045, 25.414], [5.723, 8.174, 21.51], [1.888, 8.299, 23.83], [9.483, 4.548, 12.517], [1.892, 0.324, 24.024], [3.641, 9.711, 24.313], [5.391, 8.299, 23.832], [3.053, 7.002, 16.916], [0.144, 5.895, 25.837], [3.641, 3.088, 25.785], [8.891, 5.572, 24.028], [0.141, 8.335, 25.786], [5.389, 3.048, 23.828], [7.137, 3.087, 25.784], [7.14, 8.337, 25.789], [3.642, 0.648, 25.838], [6.204, 9.764, 17.109], [3.401, 4.387, 22.094], [5.093, 1.944, 15.544], [3.641, 4.46, 24.313], [0.141, 9.71, 24.316], [9.678, 0.074, 19.438], [1.074, 2.076, 12.854], [0.142, 3.087, 25.783], [7.14, 0.648, 25.843], [1.892, 3.05, 23.828], [5.227, 9.566, 20.092], [4.541, 0.822, 18.336], [3.642, 5.897, 25.841], [3.82, 7.223, 21.428], [8.89, 8.299, 23.832], [5.393, 0.324, 24.024], [8.913, 3.42, 21.597], [0.33, 9.536, 22.254], [5.39, 5.574, 24.025], [10.057, 10.446, 14.25], [7.141, 9.71, 24.318], [0.212, 4.158, 22.302], [1.893, 7.044, 25.412], [5.199, 3.221, 21.62], [6.234, 6.83, 16.857], [9.17, 10.211, 21.367], [8.89, 0.323, 24.029], [10.179, 1.67, 21.684], [5.392, 1.795, 25.412], [8.901, 5.216, 20.741], [8.891, 1.795, 25.413], [5.39, 7.045, 25.414], [7.139, 5.898, 25.838], [1.373, 6.372, 17.972], [3.723, 0.447, 20.51], [7.046, 3.861, 22.25], [0.142, 0.648, 25.839], [1.892, 1.797, 25.412], [5.297, 4.315, 14.41], [3.605, 9.662, 22.158], [2.01, 8.375, 21.724], [7.14, 4.461, 24.313], [5.14, 4.53, 20.113], [0.142, 4.46, 24.313], [1.953, 1.388, 20.01], [3.509, 1.892, 21.93], [1.24, 6.625, 21.229], [8.898, 6.8, 21.824], [1.894, 5.575, 24.022], [1.212, 2.466, 18.422], [3.637, 8.338, 25.784], [8.89, 3.049, 23.83], [4.242, 10.415, 16.493], [9.216, 8.316, 20.666], [7.336, 8.196, 15.977], [2.784, 1.012, 15.589], [2.335, 9.608, 13.745], [1.707, 6.343, 13.82], [8.757, 6.811, 12.749], [3.22, 8.907, 17.221], [7.339, 2.001, 17.554], [7.421, 0.59, 14.581], [1.293, 7.332, 15.708], [7.281, 9.75, 22.106], [0.558, 9.435, 18.488], [4.27, 0.747, 12.923], [10.074, 6.575, 14.264], [5.529, 1.606, 20.521], [4.144, 5.964, 18.159], [2.52, 3.266, 17.149], [0.288, 3.476, 11.503], [7.07, 6.892, 22.306], [1.53, 3.794, 20.018], [5.312, 6.163, 13.62], [7.521, 6.446, 14.374], [8.664, 0.92, 12.299], [0.909, 10.482, 12.569], [1.155, 0.594, 17.613], [10.379, 6.051, 16.549], [7.616, 4.545, 18.156], [6.406, 7.218, 19.874], [3.104, 2.941, 15.242], [8.143, 8.877, 13.318], [2.89, 5.553, 20.4], [8.195, 2.549, 19.93], [6.199, 2.377, 12.584], [6.735, 2.613, 14.574], [2.079, 9.316, 19.921], [6.509, 0.446, 18.893]]}, "structure_after_r2SCAN": {"cell_angstrom": [10.5, 10.5, 31.0], "elements": "Si O O O O O O O O O Si Si O Si O O O O O Si O O Si Si Si O O Si O O O O O Si Si Si Si O O O Si O Si O O Si O Si O O O O O O O Si Si O O Si O Si Si O O Si O O O O O Si Hf Hf O Hf Hf O O O Hf O Hf O O O O O O O O O O O Hf Hf O O O O O O O O O O O Hf O O O Hf O Hf Hf O Hf O O Hf O Hf Hf O O Hf O O Hf O O Hf Hf O Hf O O O Hf O Hf O O Hf O Po O O Po Po O O O O O Po O O O O O Po O O Po O O Po O Po O O Po O Po O O Po O Po", "tags": "010010000000111110100001100110100011110101010110101010110010011000011110111212122212222222211122112221121221121212111212122211122111212111121221111111111111111111111111111111111111", "positions_angstrom": [[1.001, 0.464, 6.155], [3.632, 6.532, 14.98], [0.733, 9.462, 5.528], [10.414, 1.648, 5.814], [0.561, 8.986, 9.698], [9.079, 9.995, 8.492], [3.467, 5.588, 7.367], [7.79, 6.24, 5.167], [2.524, 7.428, 5.542], [0.857, 7.606, 7.48], [3.625, 1.691, 6.619], [9.263, 5.832, 5.75], [9.113, 8.056, 16.901], [3.528, 8.981, 10.763], [1.855, 4.777, 11.765], [4.905, 9.461, 14.701], [4.329, 8.674, 12.177], [1.061, 4.887, 7.717], [6.788, 5.904, 11.861], [0.24, 6.236, 8.11], [2.949, 3.075, 7.105], [9.174, 3.035, 7.847], [0.988, 7.881, 5.878], [6.356, 5.514, 10.341], [3.554, 4.487, 11.101], [4.939, 6.402, 5.219], [7.831, 2.153, 5.789], [8.574, 0.857, 10.675], [0.279, 6.424, 9.716], [4.55, 7.909, 7.299], [5.021, 1.449, 10.318], [6.599, 3.22, 7.847], [0.977, 0.293, 7.761], [2.572, 4.368, 7.98], [8.681, 10.47, 13.587], [0.063, 10.295, 8.986], [8.55, 3.698, 17.982], [7.792, 9.902, 10.463], [10.41, 6.859, 5.157], [2.664, 7.64, 10.352], [3.802, 6.824, 6.334], [8.01, 2.217, 9.996], [9.294, 2.764, 6.223], [7.672, 4.779, 9.619], [5.089, 1.95, 5.951], [4.068, 9.781, 13.37], [2.77, 4.185, 9.574], [7.906, 3.385, 8.824], [10.181, 3.792, 17.634], [3.947, 0.714, 7.852], [2.562, 10.243, 10.974], [9.305, 6.053, 7.374], [10.196, 0.866, 10.178], [6.349, 5.993, 7.329], [5.068, 4.572, 10.314], [4.925, 1.944, 11.871], [7.565, 9.588, 8.823], [6.233, 4.165, 5.392], [0.524, 7.792, 11.999], [6.339, 5.727, 5.722], [6.504, 0.295, 8.597], [4.962, 0.399, 9.095], [1.034, 7.674, 10.488], [2.498, 0.951, 5.707], [7.126, 8.416, 7.804], [6.422, 2.822, 6.26], [9.533, 4.225, 5.497], [3.906, 5.675, 12.258], [5.969, 6.942, 9.6], [3.741, 3.049, 11.894], [4.611, 9.394, 9.624], [5.906, 7.376, 8.034], [1.826, 3.079, 21.495], [6.226, 6.212, 18.46], [1.513, 4.625, 14.862], [9.259, 7.546, 25.152], [6.076, 8.646, 21.256], [2.255, 8.801, 23.567], [9.57, 4.534, 12.411], [2.258, 0.826, 23.762], [4.008, 10.213, 24.051], [5.757, 8.801, 23.569], [3.084, 7.353, 16.792], [0.511, 6.397, 25.575], [4.008, 3.59, 25.522], [9.258, 6.074, 23.765], [0.508, 8.836, 25.524], [5.756, 3.55, 23.566], [7.504, 3.589, 25.521], [7.507, 8.839, 25.527], [4.009, 1.15, 25.576], [6.355, 10.061, 16.965], [3.836, 4.904, 21.902], [5.301, 2.046, 15.428], [4.008, 4.961, 24.051], [0.508, 10.211, 24.053], [9.725, 0.592, 19.197], [1.13, 2.115, 12.771], [0.508, 3.588, 25.52], [7.507, 1.149, 25.58], [2.258, 3.551, 23.566], [5.655, 10.115, 19.834], [4.714, 1.235, 18.089], [4.008, 6.399, 25.578], [4.14, 7.741, 21.138], [9.257, 8.801, 23.569], [5.76, 0.825, 23.761], [9.222, 3.956, 21.254], [0.695, 10.091, 21.994], [5.757, 6.075, 23.762], [10.181, 10.416, 14.201], [7.507, 10.212, 24.055], [0.55, 4.626, 22.02], [2.259, 7.546, 25.149], [5.533, 3.728, 21.381], [6.07, 7.215, 16.567], [9.483, 10.715, 21.172], [9.257, 0.825, 23.766], [10.434, 2.18, 21.347], [5.758, 2.296, 25.149], [9.294, 5.759, 20.445], [9.258, 2.297, 25.151], [5.757, 7.546, 25.151], [7.506, 6.4, 25.575], [1.407, 6.817, 17.95], [4.014, 0.959, 20.268], [7.393, 4.374, 21.946], [0.508, 1.149, 25.576], [2.259, 2.298, 25.149], [5.516, 4.474, 14.495], [3.952, 10.178, 21.868], [2.341, 8.89, 21.495], [7.506, 4.962, 24.051], [5.432, 4.956, 19.818], [0.509, 4.962, 24.05], [2.229, 1.842, 19.777], [3.835, 2.405, 21.641], [1.484, 7.161, 21.1], [9.37, 7.314, 21.572], [2.26, 6.076, 23.759], [1.477, 2.96, 18.218], [4.004, 8.84, 25.521], [9.257, 3.55, 23.567], [4.355, 10.712, 16.325], [9.643, 8.828, 20.382], [7.334, 8.534, 15.841], [2.899, 1.29, 15.401], [2.462, 9.692, 13.737], [1.724, 6.313, 13.797], [8.793, 6.851, 12.754], [3.2, 9.272, 17.018], [7.684, 2.651, 17.037], [7.616, 0.662, 14.577], [1.314, 7.425, 15.576], [7.611, 10.261, 21.836], [0.687, 9.95, 18.356], [4.418, 0.74, 12.814], [10.085, 6.47, 14.244], [5.838, 2.13, 20.208], [4.17, 6.509, 18.178], [2.907, 3.621, 17.004], [0.376, 3.495, 11.412], [7.499, 7.448, 21.953], [1.835, 4.247, 19.791], [5.366, 6.27, 13.638], [7.531, 6.624, 14.331], [8.774, 0.977, 12.266], [1.031, 10.523, 12.568], [1.206, 1.12, 17.445], [10.336, 6.376, 16.673], [7.929, 5.205, 17.771], [6.616, 7.688, 19.539], [3.289, 3.229, 15.074], [8.24, 8.956, 13.196], [3.132, 6.046, 20.246], [8.442, 3.169, 19.522], [6.296, 2.464, 12.567], [6.962, 2.698, 14.592], [2.28, 9.798, 19.663], [6.711, 0.976, 18.632]]}, "run_times": ["melt and quench of 2 cells with the learned potential PET-MAD, 64 runs (180 atoms): 2,282 to 5,614 s each on 4 vCPUs (AMD EPYC, Intel Xeon).", "r²SCAN relaxation, 125 runs (180 atoms): 620 to 2,383 s each on 16 vCPUs (AMD EPYC, Intel Xeon).", "HSE06 single point, 4 runs (180 atoms): 995 to 1,113 s each on 16 vCPUs (AMD EPYC)."]}